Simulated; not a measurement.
{"property": "capture of carriers at a defect's level", "host": "silicon", "formula": "Si", "space_group": "Fd-3m", "defect": "Sb on a site of Si next to an interstitial F", "symbol": "Sb_Si–F_i", "level": "(+2/+1)", "series": ["Capture at the levels of Sb_Si–F_i in silicon", "Capture at the (+2/+1) level of Sb_Si in silicon, alone and with a neighbouring defect", "Capture at the (+2/+1) level of F_i in silicon, alone and with a neighbouring defect"], "method": "Every value is calculated by DFT, and not measured, in our plane-wave PAW DFT code. Each is under its method's name: the screened hybrid HSE06; DD-r²SCAN, which is r²SCAN with a share of 1/ε∞ = 0.089 of unscreened exact exchange; the middle-range hybrid HISS; or plain r²SCAN, whose gap is too narrow. The cell has 216 sites, on r²SCAN's lattice, with a shifted 2×2×2 k-mesh and smooth cutoffs centred on 510 eV (HSE06 and HISS) and 570 eV (DD-r²SCAN and r²SCAN). Each charge's start came from a search of many sites, shapes and spins in r²SCAN and HSE06, on an earlier build. HSE06 relaxed those starts. To find two states that a downhill path joins, one charge's structure is then given the other charge and relaxed. Each method relaxed both states at those spins, and followed each along the line through the minima, with closed shells kept unpolarised. Lower electronic states were searched for at both minima's structures, and not at the other points. The points take a looser SCF tolerance than the default, which moved a test's energy by under 0.2 meV. Where the carrier leaves its orbital on the defect, the difference of the two curves is extended as a straight line. Levels have Kumagai and Oba's correction (Phys. Rev. B 89, 195205), and count from that method's own band edges. Cross-sections follow Alkauskas, Yan and Van de Walle (Phys. Rev. B 90, 075202), on each method's anharmonic curves. All take HSE06's electron–phonon coupling with the bands within 26 meV of the edge, uncorrected for the cell's charge, and a point charge's Sommerfeld factor at HSE06's harmonic mean mass. That analysis is by our own code. There is no spin–orbit coupling, dispersion term, vibrational entropy or narrowing of the gap by vibrations.", "lab_check": {"result": "This kind missed most of the marks that were set before it was compared with measurements. Only its levels passed. The figures are HSE06's, mostly for Si, Ge and GaN, and no gate oxide or silicon nitride was checked.", "levels": "Passed in HSE06 and DD-r²SCAN, and missed in the other two. 55 of 57 were found, and missed by 0.13 eV on average (10% of the gap), and by up to 0.67. DD-r²SCAN's missed by 0.13, HISS's by 0.18 and r²SCAN's by 0.28. Differences within a host missed by 0.14 eV, which is 90% of their mean size, though those over 0.2 eV had the right sign in 93% of pairs. The only three in oxides (Ga₂O₃ and ZnO) were all about 0.4 eV too shallow (34 to 71% of their depth). HSE06's gaps of GaN and AlN are 8% too narrow, and the other hybrids' 5 to 16% too wide. Oxides' gaps may be further off.", "relaxation_energies": "Missed. 20 were too large by 0.17 eV on average (53% of the measured mean), as an offset and not a factor, and the other hybrids' were larger still. In GaN about 0.07 eV of that comes from how the measured ones are defined. Changes within a host were good to 28%, and those over 0.1 eV had the right sign in 96% of pairs. Ten phonon energies were 37% too low, largely as they leave out the ions beyond the cell.", "light": "Missed. All 16 energies were too low, by 0.45 eV on average (17%; DD-r²SCAN's missed by 12% and HISS's by 11%) and by up to 1.3 in ZnO, though changes over 0.2 eV within a host all had the right sign. Ten widths in GaN were within 11% on average, but their order was unreliable.", "cross_sections": "Missed badly. 30 of 44 got a value. The 16 that release under three times their relaxation energy were off by a median factor of 10, and by up to 10⁵. The other 14 were off by a median factor of about 6,000, and by up to 10¹⁰ or more, nearly all too low, as were all 7 at attractive centres.", "barriers": "Missed. The cross-sections' own had a value for only 11, which missed by 0.02 eV on average, or as much as their size. Of the 16 classical barriers on the curves, 8 were under 0.1 eV, and the rest were 0.12 to 2.3 eV. So a high barrier or a small cross-section here doesn't show that the real capture is slow."}, "known_error": "A random sample, of 69 levels of 25 defects, was repeated in HSE06 in a cell about twice as large, at one k-point. In gaps over 2 eV the levels moved by 0.3% of the gap on average, the relaxation energies by 1.5% of their mean and the barriers by 5% of theirs. In narrower gaps those were 1.3%, 7% and 27%, the last mostly in a few cases. Cross-sections typically moved under twofold, but at worst by over 10⁵ (in Ge). By the later, fuller set of those repeats, about one in nine distances between the minima, and one in seven Huang–Rhys factors, moved by 10% or more. Searching 26 crossings in all coordinates changed their barriers by about 20% of their mean, and lowered 5 by over 0.1 eV. In a small cell, VASP's HSE06 repeated 172 sums of the two relaxation energies to 0.3% of their mean in the wider gaps, and to 0.5% in the narrower. In one more it ended in another electronic state, and was 55% higher. A barrier that rests on an extended curve is rough. Searching 61 defects again, with three times the random moves, found a lower state at 7 of their 183 stable charges (4%).", "definitions": "Q is the mass-weighted distance along the straight line from the higher charge's minimum (x = 0) to the lower's (x = 1). A charge's relaxation energy is its energy at the other's structure above its own minimum. Its phonon energy is from the cell's curvature along Q about that minimum, and its Huang–Rhys factor counts the phonons in its relaxation. A barrier on the curves is the least classical energy at which the two states meet, with the carrier at its band's edge. Tunnelling or a crossing off the line can make a real activation energy far lower, and a repulsive centre's field adds to it. Marcus's is (released − λ)²/4λ, for the mean relaxation energy λ, where the two are within twofold. A capture is inverted if it releases more than the final charge's relaxation energy. Light's energies are vertical ones, between the level and that band's edge. They're given where they lie in the gap and both charges keep the carrier on the defect, and don't show that it glows. A width is at half height, for a Gaussian. It takes one vibration along the line for all those in the cell, and so is narrower than they would give wherever soft and stiff ones both take part. A cross-section is for direct capture by many phonons alone, into one final structure, and is the coefficient over √(3kT/m), with the density-of-states mass. It leaves out capture through excited or hydrogen-like states, other vibrations, Auger capture and light, so a real one can be far larger. The carrier is taken to be in its band, though many oxides trap holes by themselves. A host's atom between the sites, with an empty site beside it, has sometimes just swung aside by about 1 Å, with its bonds whole. A small v is a vacancy.", "notes_with_values_in_HSE06_unless_they_name_another_method": ["Some of these results are doubtful; see the notes after them."], "band_gap_eV": {"HSE06": 1.14, "DD-r²SCAN": 1.15, "HISS": 1.42, "r²SCAN": 0.77}, "level_above_valence_band_eV": {"HSE06": 0.78, "DD-r²SCAN": 0.72, "HISS": 1.04, "r²SCAN": 0.48}, "distance_between_the_minima_u½Å": {"HSE06": 1.88, "DD-r²SCAN": 1.77, "HISS": 1.89, "r²SCAN": 1.37}, "longest_move_of_an_atom_Å": {"HSE06": 0.26, "DD-r²SCAN": 0.23, "HISS": 0.26, "r²SCAN": 0.15}, "states": [{"charge": 2, "net_spin_μB": 0, "structure_in_HSE06": "One F lies between the sites, with 2 Si at 1.73 to 1.77 Å. One Sb lies on a 4-fold site of Si, with 4 Si at 2.54 to 2.56 Å and 1 F at 3.14 Å. Those two atoms are 3.14 Å apart. Of the host's other atoms, these have drawn apart: Si–Si from 2.36 to 3.49 Å.", "relaxation_energy_eV": {"HSE06": 0.26, "DD-r²SCAN": 0.23, "HISS": 0.3, "r²SCAN": 0.11}, "phonon_energy_meV": {"HSE06": 29, "DD-r²SCAN": 28, "HISS": 31, "r²SCAN": 24}, "Huang_Rhys_factor": {"HSE06": 9.0, "DD-r²SCAN": 8.2, "HISS": 9.9, "r²SCAN": 4.7}}, {"charge": 1, "net_spin_μB": 1, "structure_in_HSE06": "One F lies between the sites, with 2 Si at 1.70 to 1.92 Å. One Sb lies on a 4-fold site of Si, with 4 Si at 2.53 to 2.55 Å and 1 F at 3.04 Å. Those two atoms are 3.04 Å apart. Of the host's other atoms, these have drawn apart: Si–Si from 2.36 to 3.61 Å.", "relaxation_is_a_rough_one_from_an_extended_curve_in": "HSE06, DD-r²SCAN, HISS and r²SCAN", "relaxation_energy_eV": {"HSE06": 0.08, "DD-r²SCAN": 0.09, "HISS": 0.11, "r²SCAN": 0.04}, "phonon_energy_meV": {"HSE06": 14, "DD-r²SCAN": 15, "HISS": 16, "r²SCAN": 13}, "Huang_Rhys_factor": {"HSE06": 5.9, "DD-r²SCAN": 5.8, "HISS": 6.6, "r²SCAN": 3.0}}], "electron_capture": {"reaction": "Sb_Si–F_i(+2) + e⁻ → Sb_Si–F_i(+1)", "centre": "attractive", "energy_released_eV": {"HSE06": 0.36, "DD-r²SCAN": 0.42, "HISS": 0.38, "r²SCAN": 0.3}, "barrier_rests_on_an_extended_curve_in": "HSE06, DD-r²SCAN, HISS and r²SCAN", "barrier_on_the_curves_eV": {"HSE06": "0.2 to 0.6, by where the extension begins", "DD-r²SCAN": "0.4 to 0.9, by where the extension begins", "HISS": "0.2 to 0.5, by where the extension begins", "r²SCAN": "0.4 to 0.9, by where the extension begins"}, "absorbed_light_that_frees_the_carrier_eV": {"HSE06": 0.62, "DD-r²SCAN": 0.65, "HISS": 0.69, "r²SCAN": 0.41}, "no_cross_section": "No usable electron–phonon coupling was obtained."}, "hole_capture": {"reaction": "Sb_Si–F_i(+1) + h⁺ → Sb_Si–F_i(+2)", "centre": "repulsive", "energy_released_eV": {"HSE06": 0.78, "DD-r²SCAN": 0.72, "HISS": 1.04, "r²SCAN": 0.48}, "barrier_on_the_curves_eV": {"HSE06": 0.15, "DD-r²SCAN": 0.14, "HISS": 0.29, "r²SCAN": 0.1}, "emitted_light_eV": {"HSE06": 0.53, "DD-r²SCAN": 0.5, "HISS": 0.73, "r²SCAN": 0.36}, "its_width_at_0_K_eV": {"HSE06": 0.22, "DD-r²SCAN": 0.2, "HISS": 0.24, "r²SCAN": 0.14}, "no_cross_section": "No usable electron–phonon coupling was obtained."}, "agreement_between_methods": {"the_level_lies": {"in the gap's upper half": "HSE06, DD-r²SCAN, HISS and r²SCAN"}, "the_electron's_capture_is": {"inverted": "HSE06, DD-r²SCAN, HISS and r²SCAN"}, "the_hole's_capture_is": {"inverted": "HSE06, DD-r²SCAN, HISS and r²SCAN"}, "range_of_λ_among_the_hybrids_as_percent_of_its_mean": 27}, "atoms_in_HSE06": {"orbital_that_takes_the_carrier": "By Löwdin's projections at x = 0.5 and one k-point, which can make like atoms differ, it has 29% on Si1 (mostly p), and 14% on the half of the atoms that is furthest from the defect.", "bonds_and_near_distances_that_change_most_Å_from_+2_to_+1": ["Si1–F1 1.729 → 1.923", "Si2–F1 1.766 → 1.697", "Si6–Si8 2.357 → 2.340", "Si7–Si9 2.357 → 2.340", "Si5–Sb1 2.565 → 2.552", "Si4–Sb1 2.565 → 2.552"], "columns": "atom | place at x = 0, in Å from the defect's middle | move to x = 1, in Å | moments at x = 0 and 1, in μB", "nearest_atoms": ["Sb1 | 1.08 -1.08 0.35 | -0.01 0.01 0.04 | 0.00 0.06", "F1 | -1.08 1.08 -0.35 | 0.07 -0.07 0.01 | 0.00 0.02", "Si1 | -0.16 0.16 -1.48 | 0.15 -0.15 -0.15 | 0.00 0.25", "Si2 | -2.09 2.09 0.69 | 0.08 -0.08 -0.08 | 0.00 0.02", "Si3 | 2.52 -2.52 -1.16 | -0.02 0.02 0.03 | 0.00 0.02", "Si4 | 2.45 0.52 1.82 | 0.01 -0.01 0.02 | 0.00 0.02", "Si5 | -0.52 -2.44 1.82 | 0.01 -0.01 0.02 | 0.00 0.02", "Si6 | -1.80 -1.10 -2.51 | -0.03 0.01 0.00 | 0.00 0.05", "Si7 | 1.10 1.80 -2.51 | -0.01 0.03 0.00 | 0.00 0.05", "Si8 | -3.12 0.41 -3.75 | -0.02 0.00 -0.01 | 0.00 0.02", "Si9 | -0.40 3.12 -3.75 | 0.00 0.02 -0.01 | 0.00 0.02"]}, "curves_in_HSE06": {"columns": "x | Q in u½Å | the cell's energy in eV above its own minimum, of Sb_Si–F_i(+2) | of Sb_Si–F_i(+1). Brackets mark a point that the curve leaves out, as one charge's electrons are changing their state there or before it, and a dash one that wasn't obtained.", "points": ["-1.91 | -3.60 | 2.669 | –", "-1.53 | -2.88 | 1.461 | –", "-1.12 | -2.11 | 0.660 | (0.697)", "-0.67 | -1.27 | 0.201 | (0.281)", "0.00 | 0.00 | 0.000 | (0.069)", "0.25 | 0.47 | 0.020 | 0.041", "0.50 | 0.94 | 0.074 | 0.019", "0.75 | 1.41 | 0.155 | 0.005", "1.00 | 1.88 | 0.258 | 0.000", "2.17 | 4.08 | 0.967 | 0.164", "3.12 | 5.86 | 1.830 | 0.681", "3.86 | 7.26 | 2.722 | 1.423", "4.67 | 8.79 | (3.912) | 2.600"]}, "host_crystal": {"primitive_cell_Å": ["0.0000 2.7221 -2.7221", "-2.7221 -2.7221 0.0000", "0.0000 2.7221 2.7221"], "supercell_matrix": [[-3, -6, -3], [-3, 0, 3], [-3, 0, -3]], "nearest_image_Å": 16.3, "means_over_directions_in_HSE06": {"optical_permittivity": 11.22, "static_permittivity": 11.2}, "masses_of_one_band_and_valley_in_HSE06": {"electron": {"density_of_states": 0.32, "harmonic_mean": 0.26}, "hole": {"density_of_states": 0.57, "harmonic_mean": 0.22}}}, "notes_on_the_results": {"notes_with_values_in_HSE06_unless_they_name_another_method": ["Sb_Si–F_i(+1) is never the lowest charge (a negative U), by at least 0.59 eV: +2 and 0 are equal at 0.20 eV from the valence band's edge.", "In the search for starts this pair at +2 and +1 lay above its separated parts at every Fermi level, so there it isn't bound, and would last only while they can't move."]}, "run_times": ["HSE06 relaxation and search for lower electronic states in our DFT code, 3 runs (217 atoms): 51 to 70 s each on one H100.", "HSE06 in our DFT code: both charges' relaxations, the points of both curves, and the searches for lower electronic states (217 atoms): 561 s on one H100.", "HSE06 relaxation of the perfect supercell, and band edges in the primitive cell, in our DFT code (216 atoms): 22 s on one H200.", "HSE06 electron–phonon couplings with the band edges in our DFT code (217 atoms): 219 s on one H100.", "DD-r²SCAN in our DFT code: both charges' relaxations, the points of both curves, and the searches for lower electronic states (217 atoms): 982 s on one H100.", "DD-r²SCAN relaxation of the perfect supercell, and band edges in the primitive cell, in our DFT code (216 atoms): 26 s on one H200.", "HISS in our DFT code: both charges' relaxations, the points of both curves, and the searches for lower electronic states (217 atoms): 586 s on one H100.", "HISS relaxation of the perfect supercell, and band edges in the primitive cell, in our DFT code (216 atoms): 36 s on one H200.", "r²SCAN in our DFT code: both charges' relaxations, the points of both curves, and the searches for lower electronic states (217 atoms): 5,322 s on 32 vCPUs (AMD EPYC 9755).", "r²SCAN relaxation of the perfect supercell, and band edges in the primitive cell, in our DFT code (216 atoms): 57 s on 32 vCPUs (AMD EPYC)."]}